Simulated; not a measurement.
{"formula": "SrMoO4", "space_group": "I4_1/a", "property": "the band gap in LAK, TASK, mTASK or HLE17, semilocal stand-ins for a hybrid", "method": {"name": "a meta-GGA made for gaps, starting from the crystal as relaxed in r²SCAN", "program": "VASP 6.6.1", "settings": {"functional": "LAK"}, "run_in": "LAK", "in_general": "Each meta-GGA is self-consistent on the ground state's structure and magnetic order, without spin–orbit coupling. In our tests against measured gaps, mean errors for s–p semiconductors and wide-gap insulators were: TASK +0.1 and −0.5 eV, mTASK +0.4 and +0.5, LAK −0.2 and −2.4, HLE17 −0.3 and −1.7, and r²SCAN −0.6 and −2.5. All were low for oxides with empty d shells, and TASK averaged −0.7 in oxides and fluorides. VASP gives the levels, and our own scripts find the band edges. Any check in GPAW calls Libxc through a wrapper of our own for LAK and HLE17, and makes some of its PAW files afresh."}, "structure": {"origin_choice": 2, "cell": {"a": 5.411, "c": 11.987}, "sites": [["Sr", "4a", 0, 0.25, 0.125], ["Mo", "4b", 0, 0.25, 0.625], ["O", "16f", 0.138, 0.0137, 0.7065]], "relaxed_in": "r²SCAN", "starting_structure": "a measured one from the Crystallography Open Database"}, "values": {"band_gap_in_LAK_in_eV": 4.23, "excess_of_the_least_direct_gap_over_the_band_gap_in_LAK_in_eV": 0}, "notes_on_the_results": {"notes": ["Band gap in LAK, by VASP, on the structure that r²SCAN gave: 4.23 eV, direct, at Γ.", "Band gap in r²SCAN itself, by our DFT code in the ground state: 4.16 eV, direct, at Γ."]}, "run_times": {"this_calculation": ["VASP, LAK ground state and band-edge search (12 atoms, 75 k-points): 2.9 min on 16 vCPUs (AMD EPYC)."]}}